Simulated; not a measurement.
{"formula": "LaTi2Al20", "space_group": "Fd-3m", "property": "sound speeds, the Debye temperature, and rough estimates of the thermal conductivity", "method": {"name": "Christoffel's equation for sound, starting from the crystal as relaxed in PBEsol", "program": "dft", "run_in": "PBEsol", "by_quantity": ["Debye temperature, longitudinal speed of sound, transverse speed of sound: PBEsol, from the elastic constants"], "in_general": "The elastic constants, from strained cells in the ground state's own method, give the speeds and the Debye temperature. Cahill's model gives the conductivity of a glass, and Slack's formula a rough one for the crystal, with no scattering calculated and the anharmonicity guessed from Poisson's ratio. In our test on 51 measured crystals, with r²SCAN's elastic constants, Slack's was typically off by a factor of 2.6, either way. The ground state's own program gives the stresses. Our own scripts fit the elastic constants to them, and apply the published formulas."}, "structure": {"origin_choice": 2, "cell": {"a": 14.642}, "sites": [["La", "8a", 0.125, 0.125, 0.125], ["Ti", "16d", 0.5, 0.5, 0.5], ["Al", "16c", 0, 0, 0], ["Al", "48f", 0.4873, 0.125, 0.125], ["Al", "96g", 0.0591, 0.0591, 0.3258]], "relaxed_in": "PBEsol", "starting_structure": "a measured one from the Crystallography Open Database"}, "values": {"longitudinal_sound_speed_of_a_polycrystal_in_km/s": 7.32, "shear_sound_speed_of_a_polycrystal_in_km/s": 4.44, "Debye_mean_of_the_sound_speeds_in_km/s": 4.9, "highest_sound_speed_in_any_direction_in_km/s": 7.5, "lowest_sound_speed_in_any_direction_in_km/s": 4.13, "acoustic_impedance_of_a_polycrystal_in_MRayl": 24.0, "Debye_temperature_from_the_elastic_constants_in_K": 567, "least_lattice_thermal_conductivity_at_300_K_by_Cahill's_model_in_W/(m_K)": 1.12, "lattice_thermal_conductivity_at_300_K_by_Slack's_formula_in_W/(m_K)": null}, "notes_on_the_results": {"notes": ["Sound, from the elastic constants by the DFT code's PBEsol: in a polycrystal 7.32 km/s lengthwise and 4.44 in shear, from a bulk modulus of 89.6 GPa, a shear modulus of 64.6 GPa and a density of 3.28 g/cm³. Its acoustic impedance is 24.0 MRayl.", "The three waves' speeds in km/s are 7.08, 4.66 and 4.66 along a. Over all directions they range from 4.13 to 7.50.", "Debye temperature: 567 K, from a mean speed of 4.90 km/s, which is over the single crystal's directions and weights the slowest waves most.", "Cahill's model gives 1.12 W/(m K) at 300 K for the conductivity that its lattice would have as a glass, which is roughly the least that it could have.", "In PBEsol it is a metal, whose electrons carry and scatter heat, so Slack's estimate is left out."]}, "run_times": {"this_calculation": ["PBEsol relaxation in a fixed cell for the elastic constants, 2 runs (46 atoms, 7×7×7 k-mesh): 71 s (4 steps) and 81 s (5 steps) on 16 vCPUs (AMD EPYC)."]}}